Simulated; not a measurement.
{"formula": "W2Ir9Pd", "space_group": "P4/mmm", "property": "plasma frequency and Fermi velocity", "method": {"name": "r²SCAN", "program": "The DFT code and BoltzTraP2 26.3.1", "known_error": "In our tests on 28 metals, its plasma frequencies missed the measured ones by 13% in the median and were mostly too high, most of all in the magnets Fe and FeSn, at 1.7 and 2.6 times the measured."}, "notes": ["BoltzTraP2 interpolated the bands from 767 irreducible k-points. The sums over the Fermi surface are at 300 K, without spin–orbit coupling. The plasma frequency is Drude's, unscreened. All electrons are taken to have one mean free path λ, which isn't calculated. Correlations that make electrons heavier are left out."], "values": {"plasma_frequency_eV": 5.16, "rms_fermi_velocity_1e5_m_per_s": 5.19, "resistivity_times_mean_free_path_1e-16_ohm_m2": 10.3, "lowest_plasma_frequency_eV": 3.51, "highest_plasma_frequency_eV": 5.81, "resistivity_times_mean_free_path_along_best_axis_1e-16_ohm_m2": 8.19, "resistivity_times_mean_free_path_along_worst_axis_1e-16_ohm_m2": 21.1}, "structure": {"cell": {"a": 3.872, "c": 11.573}, "sites": [["W", "2g", 0, 0, 0.3268], ["Ir", "1c", 0.5, 0.5, 0], ["Ir", "2e", 0, 0.5, 0.5], ["Ir", "2h", 0.5, 0.5, 0.3352], ["Ir", "4i", 0, 0.5, 0.1724], ["Pd", "1a", 0, 0, 0]], "relaxed_in": "r²SCAN", "starting_structure": "a calculated one from the Alexandria database"}, "ground_state": {"method": "r²SCAN", "program": "dft", "energy_above_hull_meV_per_atom": 26, "magnetic_order": "none"}, "notes_on_the_results": {"notes": ["The plasma frequency is 5.81 eV in the ab plane and 3.51 along c, with a root mean square of 5.16. On their own k-mesh, these sums have 0.55 states per eV and atom at the Fermi level.", "The resistivity times λ is 8.19 × 10⁻¹⁶ Ω m² in the ab plane and 21.1 along c, with a harmonic mean of 10.3."]}, "run_times": {"this_property": ["r²SCAN single point with band energies (12 atoms, 256 k-points, bands at 56 k-points): 22 s on 4 vCPUs (AMD EPYC).", "r²SCAN single point with band energies, 6 runs (12 atoms, 256 k-points): from 14 s (bands at 126 k-points) to 29 s (bands at 767 k-points) on 16 vCPUs, summing to 2.0 min.", "BoltzTraP2, band interpolation and Boltzmann transport, 4 runs (12 atoms): from 6 s (13 bands, 56 irreducible k-points) to 12 s (14 bands, 767 irreducible k-points) on 4 vCPUs (AMD EPYC), summing to 32 s.", "Together these used 36 vCPU-minutes."]}}